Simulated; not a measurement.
{"material": "amorphous Al₂SiO₅", "defect": "Nb in place of Al", "method": "These results are calculated by density functional theory, in the hybrid HSE06 unless a key names another functional. The film is modelled by 6 periodic cells, with no surface, which were chosen from 8 for a low energy, a wide gap and few dangling bonds. First the learned potential PET-MAD-S 1.6 quenched them from the melt at about 70 K/ps, with springs to keep hot anions from pairing. r²SCAN then aged each by keeping whichever of over 100 local disturbances lowered it, and r²SCAN+rVV10 relaxed it to zero stress. Plain r²SCAN then relaxed its atoms once more. Each site is a random Al atom of a cell. The film only relaxes about the defect, and isn't melted or annealed with it, so an impurity that was there during growth may be bonded otherwise. Our plane-wave PAW DFT code relaxed each charge at fixed volume and spin, first in r²SCAN (500 eV) from distorted starts and from the neighbouring charges' structures, and then in HSE06 (450 eV) from the best of those, at the k-point (¼, ¼, ¼), with Γ too for the band edges. Spin–orbit coupling and zero-point motion are left out. Charged cells have Kumagai and Oba's correction, and vertical levels that of Gake et al., both in our own code, with the film's dielectric constants from perturbation theory in r²SCAN, at Γ in one to three of its cells.", "known_error": "In our tests, mostly on vacancies, H and main-group guests in oxides and nitrides, a site's thermodynamic level in HSE06 moved by 0.05 eV in VASP at the same structures (root mean square), by 0.2 in a cell four times as large, and by 0.2 with 60% more starts, which moved a mean of six sites by 0.1. Most hardly moved, and a few by 1 eV or more. Those starts moved HSE06's vertical levels by 0.4 eV, and formation energies in both HSE06 and r²SCAN by 0.2, apart from two sites in Si₃N₄. Where we compared them, HSE06's gaps of such cells lay from about 1.5 eV under measured ones (SiO₂ and AlN) to about 1 over (Nb₂O₅), so whether a level near an edge is in a real film's gap isn't settled.", "check_against_measurements": "In HSE06, eleven vertical levels in amorphous oxides were 0.9 eV from measured absorption, photoemission and detrapping energies (root mean square), which misses our bar of 0.6, though an absorption also has the attraction that these leave out. The error in a change was 1.2 eV, against 2.1 for predicting none. HSE06's thermodynamic levels in two silicate glasses failed against redox potentials in melts: under 80% of pairs were in order, and changes were worse than predicting none. A melt compensates each charge and these cells don't, and the errors follow the defect's charge, by about 1 eV for each unit.", "warnings": ["Some of these results are doubtful; see the notes after them."], "definitions": "A level is the Fermi level at which two relaxed charges are equal in energy, whatever barrier lies between them. A vertical level keeps the atoms of its first charge, and has no attraction between electron and hole. Each method's edges are its own highest filled and lowest empty levels of the same cell with nothing added. They can be tail states, and they and the film's own traps can lie on the miscoordinated atoms that a fast quench leaves. U is the level at which a charge gains an electron less that at which it loses one. It is given only at sites where every carrier is on or beside the defect, and the spin on the Nb changes in both steps with no bond between anions made or broken, so its mean needn't be the difference of the mean levels. A carrier counts as spread if under about half of it lies in a sphere of 15 atoms' volume. So small a cell can't hold a shallow, hydrogen-like state. A state with no unpaired electron is spin-restricted. Each method has its own state of each charge, which is the lowest that it found, except that one with a spread carrier has to be 0.7 eV lower to count, and one with a carrier trapped elsewhere 0.5 eV. Charges that weren't tried can be lower, as the film itself can trap further carriers. A bond is any contact within 0.45 Å of the covalent radii's sum that no third atom bridges at over 80°. Formation energies have the Fermi level at the method's own valence edge, and exchange atoms with bcc Nb and fcc Al. They leave out what the glass itself gained, where undoing the defect shows a gain. If the Nb held all the change, its formal valence would be the charge plus 3. An atom's spin or share is that in its Voronoi cell.", "charges_tried": ["+2", "+1", "0", "−1"], "site": "6 of 6", "place_angstrom": [8.38, 6.52, 2.61], "bonds_of_the_Al_that_was_there_in_r2scan": "O at 1.70, O at 1.71, O at 1.76, O at 1.78 Å", "the_host_cells_atoms_by_number_of_bonds_in_r2scan": {"Al": {"4": 16, "5": 12}, "O": {"2": 30, "3": 40}, "Si": {"4": 14}}, "structure_before_relaxing_made_from_the_r2scan_host": {"lattice_angstrom": [[10.756, -0.027, -0.294], [-0.025, 11.6, -0.233], [-0.302, -0.238, 11.063]], "positions_angstrom": {"Al1": [3.7, 5.44, 9.63], "Al2": [6.23, 11.25, 5.33], "Al3": [1.6, 9.46, 2.93], "Al4": [10.2, 5.68, 7.86], "Al5": [1.47, 8.46, 7.43], "Al6": [0.37, 2.88, 9.09], "Al7": [8.28, 5.24, 5.98], "Al8": [6.31, 8.05, 1.37], "Al9": [2.16, 4.86, 0.36], "Al10": [10.16, 1.67, 4.22], "Al11": [3.55, 9.55, 9.63], "Al12": [0.6, 6.33, 2.18], "Al13": [4.52, 2.44, 5.74], "Al14": [3.62, 1.54, 2.77], "Al15": [4.08, 5.71, 5.46], "Al16": [8.96, 6.62, -0.29], "Al17": [0.92, 7.25, 9.82], "Al18": [1.61, 6.89, 4.69], "Al19": [8.89, 1.44, 1.36], "Al20": [6.4, 11.24, 2.11], "Al21": [2.3, 0.08, 4.79], "Al22": [10.54, 3.34, 0.12], "Al23": [7.59, 9.15, 4.2], "Al24": [10.59, 11.25, 8.12], "Al25": [3.98, 10.25, 1.8], "Al26": [1.57, 1.5, 6.78], "Al27": [7.94, 3.71, 8.82], "O28": [10.15, 5.16, 5.93], "O29": [2.06, 5.95, 10.19], "O30": [6.15, 1.55, 5.4], "O31": [7.86, 4.78, 10.47], "O32": [4.34, 1.95, 10.14], "O33": [0.55, 1.34, 8.21], "O34": [8.7, 1.38, 5.02], "O35": [0.85, 1.13, 5.23], "O36": [7.33, 5.46, 1.78], "O37": [0.73, 4.38, 8.18], "O38": [0.91, 10.24, 4.43], "O39": [10.05, 0.82, 2.66], "O40": [5.68, 9.67, 1.6], "O41": [4.01, 2.84, 1.74], "O42": [4.5, 1.97, 7.45], "O43": [2.85, 10.75, 3.15], "O44": [10.93, 9.98, 6.81], "O45": [7.53, 3.79, 5.47], "O46": [6.48, 8.93, 5.52], "O47": [2.91, 9.05, 6.61], "O48": [7.57, 0.45, 1.4], "O49": [0.72, 5.58, 3.87], "O50": [8.55, 4.98, 7.77], "O51": [9.98, 6.33, 9.64], "O52": [4.97, 8.73, 10.13], "O53": [4.62, 10.82, 5.7], "O54": [7.49, 8.03, 2.77], "O55": [8.89, 5.62, 3.96], "O56": [4.78, 0.3, 2.25], "O57": [3.07, 10.34, 0.15], "O58": [0.81, 10.67, 1.45], "O59": [1.17, 3.09, 10.63], "O60": [0.91, 8.56, 0.13], "O61": [3.37, 6.75, 4.04], "O62": [2.13, 3.08, 6.52], "O63": [3.39, 4.72, 8.12], "O64": [10.51, 1.47, 0.44], "O65": [7.72, 6.84, 6.01], "O66": [2.46, 0.01, 6.62], "O67": [9.64, 6.78, 1.37], "O68": [3.65, 4.31, 11.01], "O69": [7.4, 7.72, -0.21], "O70": [4.5, 4.09, 5.25], "O71": [9.25, 9.3, 4.67], "O72": [5.19, 6.23, 9.57], "O73": [7.98, 2.1, 7.43], "O74": [9.51, 3.05, 9.51], "O75": [3.52, 1.48, 4.55], "O76": [1.89, 1.41, 2.39], "O77": [8.84, 3.21, 1.08], "O78": [2.42, 6.11, 1.73], "O79": [3.88, 10.71, 8.41], "O80": [5.09, 6.79, 6.32], "O81": [6.61, 7.99, 8.13], "O82": [2.16, 8.56, 9.12], "O83": [0.73, 8.02, 5.75], "O84": [0.52, 7.11, 8.06], "O85": [2.28, 5.75, 6.07], "O86": [10.27, 3.33, 3.86], "O87": [9.01, 0.02, 8.82], "O88": [6.41, 0.77, 9.01], "O89": [6.9, 10.75, 3.74], "O90": [5.02, 6.96, 1.79], "O91": [0.49, 4.81, 1.18], "O92": [7.39, 11.21, 6.59], "O93": [6.25, 3.36, 8.94], "O94": [0.96, 7.85, 3.17], "O95": [6.31, 3.35, 0.64], "O96": [0.62, 10.74, 9.84], "O97": [3.12, 8.65, 2.15], "Si98": [3.58, 10.49, 6.85], "Si99": [-0.05, 9.46, 5.51], "Si100": [6.43, 7.64, 6.51], "Si101": [3.56, 7.09, 2.4], "Si102": [1.43, 10.06, -0.04], "Si103": [7.59, 4.28, 0.76], "Si104": [5.33, 2.02, 8.82], "Si105": [2.13, 4.52, 7.2], "Si106": [0.58, 0.71, 1.92], "Si107": [10.25, 4.82, 4.34], "Si108": [7.6, 2.24, 5.79], "Si109": [7.7, 0.53, 8.07], "Si110": [5.96, 7.61, 9.55], "Si111": [4.73, 3.16, 0.37], "Nb112": [8.38, 6.52, 2.61]}}, "gap_in_hse06_ev": 5.57, "gap_in_r2scan_ev": 4.43, "levels": [{"charges": "+2/+1", "above_valence_edge_in_hse06_ev": 2.07, "below_conduction_edge_in_hse06_ev": 3.5, "above_valence_edge_in_r2scan_ev": 1.31}, {"charges": "+1/0", "above_valence_edge_in_hse06_ev": 3.41, "below_conduction_edge_in_hse06_ev": 2.16, "above_valence_edge_in_r2scan_ev": 2.59}, {"charges": "0/−1", "above_valence_edge_in_hse06_ev": 3.57, "below_conduction_edge_in_hse06_ev": 2.0, "above_valence_edge_in_r2scan_ev": 2.52}], "vertical_levels": [{"from_charge": "+2", "to_charge": "+1", "above_valence_edge_in_hse06_ev": 3.68, "below_conduction_edge_in_hse06_ev": 1.88}, {"from_charge": "+1", "to_charge": "+2", "above_valence_edge_in_hse06_ev": 0.59, "below_conduction_edge_in_hse06_ev": 4.98}, {"from_charge": "+1", "to_charge": "0", "above_valence_edge_in_hse06_ev": 5.11, "below_conduction_edge_in_hse06_ev": 0.46}, {"from_charge": "0", "to_charge": "+1", "above_valence_edge_in_hse06_ev": 1.87, "below_conduction_edge_in_hse06_ev": 3.7}, {"from_charge": "−1", "to_charge": "0", "above_valence_edge_in_hse06_ev": 2.48, "below_conduction_edge_in_hse06_ev": 3.09}], "u_by_charge_in_hse06_ev": {"+1": 1.34, "0": 0.15}, "states_in_hse06": [{"charge": "+2", "unpaired_electrons": 0, "lowest_of_the_charges_tried_at_fermi_levels": "below 2.07 eV", "formation_energy_in_r2scan_ev": 0.39, "correction_included_in_hse06_ev": 1.38, "bonds_of_the_added_Nb": "O at 1.80, O at 1.81, O at 1.83, O at 1.87 Å", "unpaired_electrons_tried_in_either_method": [0], "starts": {"HSE06": 1, "r²SCAN": 7}, "largest_force_ev_per_angstrom": 0.015, "relaxed_positions_of_atoms_that_moved_over_0.15_angstrom": {"Al2": [6.09, 11.43, 5.3], "Al7": [8.23, 5.22, 6.13], "Al8": [5.96, 8.31, 0.87], "Al20": [6.33, 11.38, 2.11], "Al23": [7.56, 9.38, 4.27], "O40": [5.61, 9.84, 1.55], "O52": [5.0, 8.57, 10.23], "O54": [7.42, 8.26, 2.8], "O55": [8.97, 5.57, 3.84], "O65": [7.62, 6.76, 5.86], "O79": [4.05, 10.55, 8.37], "O89": [6.82, 10.9, 3.75], "O90": [5.02, 7.09, 1.69], "Si110": [6.0, 7.52, 9.42], "Nb112": [8.25, 6.65, 2.6]}}, {"charge": "+1", "unpaired_electrons": 1, "carriers": "on or beside the defect", "lowest_of_the_charges_tried_at_fermi_levels": "above 2.07 eV and below 3.41 eV", "formation_energy_in_r2scan_ev": 1.7, "correction_included_in_hse06_ev": 0.43, "bonds_of_the_added_Nb": "O at 1.88, O at 1.88, O at 1.92, O at 1.97 Å", "atoms_with_most_spin": [{"atom": "Nb112", "spin": 0.79}], "unpaired_electrons_tried_in_either_method": [1], "starts": {"HSE06": 1, "r²SCAN": 10}, "largest_force_ev_per_angstrom": 0.04, "relaxed_positions_of_atoms_that_moved_over_0.15_angstrom": {"Al2": [6.12, 11.39, 5.33], "Al8": [6.14, 8.29, 1.08], "Al14": [3.56, 1.66, 2.85], "Al20": [6.32, 11.41, 2.11], "Al23": [7.53, 9.36, 4.16], "O40": [5.6, 9.87, 1.54], "O52": [5.01, 8.58, 10.28], "O54": [7.4, 8.36, 2.61], "O55": [8.83, 5.38, 4.01], "O56": [4.7, 0.43, 2.29], "O79": [4.02, 10.53, 8.4], "O86": [10.43, 3.27, 3.99], "O89": [6.82, 10.92, 3.75], "Nb112": [8.39, 6.72, 2.76]}}, {"charge": "0", "unpaired_electrons": 2, "carriers": "on or beside the defect", "lowest_of_the_charges_tried_at_fermi_levels": "above 3.41 eV and below 3.57 eV", "formation_energy_in_r2scan_ev": 4.28, "bonds_of_the_added_Nb": "O at 2.01, O at 2.06, O at 2.07, O at 2.11, O at 2.55, O at 2.71 Å", "atoms_with_most_spin": [{"atom": "Nb112", "spin": 1.6}], "unpaired_electrons_tried_in_either_method": [0, 2], "starts": {"HSE06": 1, "r²SCAN": 10}, "largest_force_ev_per_angstrom": 0.024, "relaxed_positions_of_atoms_that_moved_over_0.15_angstrom": {"Al27": [7.97, 3.87, 8.95], "O32": [4.52, 1.94, 10.22], "O34": [8.59, 1.8, 4.76], "O35": [0.75, 1.0, 5.34], "O36": [7.54, 5.71, 1.86], "O45": [7.14, 3.83, 5.85], "O49": [0.3, 5.81, 3.84], "O52": [5.02, 8.76, 9.9], "O54": [7.45, 8.24, 2.77], "O55": [8.69, 4.88, 4.05], "O63": [3.35, 4.85, 8.05], "O65": [7.72, 6.76, 5.68], "O67": [9.74, 7.0, 1.33], "O70": [4.37, 4.04, 5.17], "O71": [9.27, 9.15, 4.59], "O73": [8.09, 1.97, 7.32], "O81": [6.71, 7.76, 8.02], "O85": [2.18, 5.65, 5.96], "O86": [10.86, 3.28, 4.04], "O88": [6.42, 0.68, 8.86], "O92": [7.47, 11.18, 6.41], "O95": [6.32, 3.61, 0.77], "Si100": [6.45, 7.54, 6.38], "Si103": [7.65, 4.45, 0.91], "Si107": [10.25, 4.66, 4.42], "Nb112": [8.74, 6.75, 3.17]}}, {"charge": "−1", "unpaired_electrons": 1, "carriers": "on or beside the defect", "lowest_of_the_charges_tried_at_fermi_levels": "above 3.57 eV", "formation_energy_in_r2scan_ev": 6.81, "correction_included_in_hse06_ev": 0.03, "bonds_of_the_added_Nb": "O at 1.79, O at 1.91, O at 2.05, O at 2.48, Si at 2.56 Å", "atoms_with_most_spin": [{"atom": "Nb112", "spin": 0.69}], "unpaired_electrons_tried_in_either_method": [1, 3], "starts": {"HSE06": 1, "r²SCAN": 19}, "largest_force_ev_per_angstrom": 0.049, "relaxed_positions_of_atoms_that_moved_over_0.15_angstrom": {"Al7": [8.22, 5.18, 6.14], "Al8": [6.25, 8.27, 1.11], "Al13": [4.36, 2.44, 5.86], "Al15": [4.7, 5.64, 4.87], "Al23": [7.59, 9.24, 4.07], "Al27": [7.96, 3.9, 9.08], "O28": [10.02, 5.29, 5.96], "O31": [7.88, 4.87, 10.64], "O32": [4.5, 1.97, 10.27], "O34": [8.53, 1.54, 4.76], "O35": [0.76, 0.96, 5.35], "O36": [6.04, 5.72, 3.66], "O40": [5.63, 9.86, 1.47], "O45": [7.36, 3.81, 5.65], "O46": [6.48, 8.87, 5.35], "O54": [7.37, 8.22, 2.59], "O55": [8.88, 5.13, 3.81], "O61": [3.44, 6.7, 3.92], "O62": [2.28, 2.97, 6.59], "O69": [7.45, 7.78, -0.35], "O73": [8.02, 1.93, 7.3], "O79": [3.99, 10.6, 8.39], "O80": [5.14, 6.69, 6.17], "O81": [6.56, 7.98, 7.99], "O85": [2.05, 5.68, 6.07], "O86": [10.67, 3.26, 4.3], "O87": [8.99, -0.12, 8.72], "O90": [4.99, 7.1, 1.55], "O92": [7.28, 11.11, 6.54], "O95": [6.35, 3.57, 0.77], "Si100": [6.43, 7.6, 6.36], "Si103": [7.67, 4.44, 1.04], "Nb112": [7.59, 6.21, 2.9]}}], "notes_on_the_results": {"warnings": ["HSE06 often shares a hole between two O in silica, as at five of our six sites of Al there, where spin resonance finds it on one."]}}